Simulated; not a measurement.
{"formula": "BaAg2O2", "space_group": "I4_1/amd", "property": "spin–orbit splittings at the band edges", "method": {"name": "r²SCAN with spin–orbit coupling", "program": "dft", "known_error": "In our tests on 11 semiconductors with no atom heavier than tellurium, r²SCAN's split-off energies were typically 5% under the measured ones (in Carrier and Wei, arXiv:cond-mat/0403409), while its gaps are usually too narrow, and its spin splittings have had only one test against measurement (Sakano et al., arXiv:1205.3005)."}, "notes": ["The bands, and so the gap, were made self-consistent with spin–orbit coupling, with no atom moved.", "The crystal has an inversion, which with time reversal keeps every level twofold, so no band's spins are split.", "The remaining notes are on the crystal's structure and ground state.", "r²SCAN puts Cu's and Ag's filled d levels too high, so such a compound's gap is typically 0.8 to 1.5 eV too narrow, and can close."], "values": {"r²SCAN_gap_without_the_coupling_eV": 2.17, "r²SCAN_gap_with_the_coupling_eV": 2.09, "valence_top_at": "Γ", "conduction_bottom_at": "Γ", "valence_split_off_energy_eV": 0.24, "valence_spin_splitting_meV": 0, "valence_spin_splitting_coefficient_α_eV_Å": 0, "conduction_spin_splitting_meV": 0, "conduction_spin_splitting_coefficient_α_eV_Å": 0}, "structure": {"origin_choice": 2, "cell": {"a": 5.856, "c": 10.812}, "sites": [["Ag", "8c", 0, 0, 1], ["Ba", "4b", 0, 0.25, 0.375], ["O", "8e", 0, 0.25, 0.1363]], "relaxed_in": "r²SCAN", "starting_structure": "a calculated one from the Open Quantum Materials Database"}, "ground_state": {"method": "r²SCAN", "program": "dft", "energy_above_hull_meV_per_atom": 17, "magnetic_order": "none"}, "notes_on_the_results": {"notes": ["Without the coupling, the valence edge at Γ has three levels within 106 meV. With it, the second pair of levels there lies 55 meV lower than the first, and the third 282 meV lower. That fits one threefold level which the crystal field has split, with a split-off energy of 236 meV, though the levels' orbitals weren't examined.", "Without the coupling, the conduction edge isn't a threefold level that lies clear of the other bands, so it gets no split-off energy.", "The remaining notes are on the crystal's structure and ground state.", "The crystal's relaxation began in space group C2/c with 10 atoms in the primitive cell, and ended within 0.03 Å of the higher symmetry of space group I4_1/amd."]}, "run_times": {"this_property": ["r²SCAN+SOC single point with band energies (10 atoms, 60 k-points, with a search for the band edges over many further k-points): 12 s on 16 vCPUs (AMD EPYC)."]}}